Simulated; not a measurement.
{"material": "amorphous Ga₂₉Ge₁₃Se₅₈", "nominal_atomic_percent": {"Ga": 29.0, "Ge": 13.0, "Se": 58.0}, "how_its_cells_were_made": "A learned potential (a NEP) cooled 6 melts of about 100 atoms (starting temperature 1200 K) at 0.7 K/ps, under 0.3 GPa, and another, PET-MAD, annealed them. VASP, in r²SCAN+rVV10 without spin, then relaxed each glass's atoms and volume at 0 K. The melts were cooled under a load, which was chosen to bring six trial glasses near their measured densities. So fast a quench leaves more disorder than a real glass has, and the composition may really crystallise or unmix.", "cell": "Number 2 of 5. One cell's values scatter about the glass's.", "atoms_in_the_cell": {"Ga": 30, "Ge": 13, "Se": 59}, "structure": {"method": "A learned potential's quench, last relaxed in r²SCAN+rVV10 by our DFT code.", "cubic_cell_side_angstrom": 13.979, "positions_angstrom": {"Ga": [[8.26, 7.09, 12.27], [1.53, 0.21, 6.92], [10.22, 9.53, 12.93], [10.69, 5.37, 4.14], [1.74, 11.72, 9.95], [10.02, 4.73, 7.16], [0.14, 4.32, 11.96], [3.04, 5.64, 3.32], [2.47, 12.01, 3.8], [9.59, 1.19, 7.42], [2.02, 3.05, 4.52], [13.62, 4.23, 2.18], [11.78, 12.59, 12.69], [11.21, 9.28, 5.27], [11.35, 10.91, 2.0], [0.22, 8.53, 3.42], [10.0, 8.41, 9.09], [12.52, 13.54, 8.97], [2.9, 3.23, 0.44], [6.04, 12.36, 3.53], [12.42, 2.47, 5.76], [4.35, 13.56, 0.73], [5.91, 5.94, 0.57], [0.71, 10.53, 6.72], [3.93, 9.09, 1.86], [3.46, 8.16, 8.84], [5.26, 2.67, 12.15], [7.63, 10.66, 6.54], [11.84, 6.36, 11.86], [4.4, 11.73, 7.35]], "Ge": [[8.32, 1.99, 4.49], [6.67, 6.81, 6.82], [8.59, 3.66, 13.57], [7.98, 13.74, 0.52], [7.58, 9.35, 3.41], [0.13, 10.72, 0.19], [3.31, 4.68, 9.91], [10.19, 0.86, 10.96], [3.34, 4.12, 7.35], [3.36, 10.9, 12.62], [10.8, 2.5, 0.35], [0.34, 8.28, 10.51], [6.9, 3.4, 8.34]], "Se": [[4.96, 2.46, 9.75], [13.89, 2.27, 3.74], [8.2, 11.79, 4.4], [5.91, 0.45, 2.32], [9.28, 10.58, 0.89], [5.82, 10.55, 1.93], [0.95, 6.33, 2.31], [11.79, 4.02, 11.65], [2.01, 5.31, 5.53], [0.61, 12.55, 5.33], [1.59, 3.11, 10.59], [5.46, 4.33, 6.37], [7.39, 1.69, 12.71], [12.83, 0.32, 11.25], [8.84, 6.42, 8.37], [13.6, 11.23, 8.82], [3.18, 1.79, 6.16], [12.09, 7.31, 9.61], [6.46, 7.96, 13.5], [3.02, 9.74, 6.98], [3.68, 3.36, 2.76], [10.14, 7.66, 3.92], [4.32, 12.79, 5.13], [3.49, 1.28, 13.16], [5.64, 7.37, 9.01], [0.21, 6.7, 12.54], [2.99, 13.36, 8.66], [10.63, 0.98, 5.22], [7.27, 1.28, 6.9], [12.25, 4.9, 6.01], [10.36, 7.18, 13.57], [2.21, 13.02, 1.71], [10.41, 2.99, 8.68], [12.74, 8.9, 1.6], [4.24, 4.79, 13.09], [4.9, 6.97, 2.66], [11.53, 11.4, 4.28], [7.43, 4.44, 1.55], [8.67, 4.45, 5.11], [11.31, 4.63, 1.9], [8.05, 4.85, 11.52], [5.3, 12.14, 12.97], [6.54, 11.75, 8.32], [2.42, 9.54, 3.7], [13.6, 1.44, 7.76], [3.59, 10.2, 10.33], [2.81, 8.89, 13.76], [1.48, 12.37, 12.23], [1.55, 6.8, 8.91], [9.48, 12.88, 12.29], [9.6, 1.0, 1.88], [10.01, 10.07, 7.3], [12.64, 12.76, 0.95], [6.13, 9.1, 5.53], [0.52, 3.13, 0.23], [10.15, 13.27, 8.83], [12.4, 10.29, 12.17], [13.53, 8.52, 5.81], [8.69, 9.21, 10.98]]}}, "density": {"method": "The volume that VASP's r²SCAN+rVV10 gave after the learned potential's quench.", "known_error": "It was about 4% under the measured density in 32 chalcogenide glasses and films.", "g_per_cm3": 4.68}, "thermal_conductivity": {"method": "Calculated by the harmonic theory of Allen and Feldman, in r²SCAN+rVV10 without spin, by our plane-wave PAW DFT code. That relaxed the cell's atoms again at its volume, to 0.003 eV/Å, and found its force constants by perturbation theory, at 420 eV and Γ. They were interpolated to 4×4×4 wavevectors, with the long-ranged forces of the Born charges. A mode's diffusivity sums its couplings to the others by the heat flux, and we gave that sum's delta function a Gaussian's standard deviation of 0.47 meV, which is four spacings of the lower half of the modes. The modes have Bose–Einstein statistics, and the structure is frozen at every temperature. Anharmonicity, the long free paths of sound waves, any electrons' heat and a film's interfaces are left out.", "known_error": "It usually reads low, and it failed its check on changes. For about 35 chalcogenide glasses and films at room temperature, it gave a median of about 0.75 of the measured value, and 0.6 to 1.15 for eight in ten. Most bulk selenides read about 0.7, as did Ge₂Sb₂Te₅, the best-measured film, while one laboratory's films and two Te-rich glasses mostly read high. It followed the changes among bulk Ge–Ga–Se glasses, but among like tellurides it did worse than assuming none. Other temperatures are unchecked, and many such glasses soften or crystallise below 600 K.", "at_300_k_w_per_m_k": 0.225, "along_x_y_and_z_at_300_k_w_per_m_k": [0.24, 0.2, 0.236], "by_temperature_w_per_m_k": {"100 K": 0.191, "150 K": 0.21, "200 K": 0.218, "250 K": 0.223, "300 K": 0.225, "400 K": 0.228, "500 K": 0.229, "600 K": 0.23}}, "dielectric_response": {"method": "Perturbation theory in r²SCAN+rVV10 by our DFT code, on one shifted k-point, with the ions' part from the harmonic modes at Γ. One soft mode can dominate that part in a cell.", "known_error": "These weren't checked against measurements, and defect levels in a quenched cell's gap can inflate them. In 99 chalcogenide cells the electronic constant was a median 6% above that of a method in VASP, and the static one 9%.", "electronic_dielectric_constant": 7.44, "static_dielectric_constant": 13.2, "mean_born_charges_e": {"Ga": 2.55, "Ge": 2.35, "Se": -1.81}}, "notes_on_the_results": {"remarks": ["One melt gave no relaxation. The relaxation stalled."]}, "run_times": ["r²SCAN+rVV10 relaxation, perturbation theory with a field and Allen–Feldman sums in our DFT code (102 atoms): 3,931 s on 16 vCPUs (AMD EPYC)."]}